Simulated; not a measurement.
{"film": "amorphous In–Ga–Zn oxide (In:Ga:Zn = 3:1:1)", "defect": "one N in place of an O", "series": "N atoms in place of O in amorphous In–Ga–Zn oxide (In:Ga:Zn = 3:1:1), from site to site", "method": "Plane-wave PAW DFT in our DFT code, at the one k-point (¼, ¼, ¼) and at the film's own fixed lattice. r²SCAN found the structures, with the middle of a smooth cutoff at 330 eV in the searches and then at 540 eV. HSE06, DD-PBE0 and HISS are single points at those structures, at 510 eV. DD-PBE0 has 1/ε∞ = 0.26 of exact exchange, by the film's calculated ε∞, and HISS is a double range-separated hybrid. An even number of electrons was relaxed without spin, and then tested for a lower magnetic state in r²SCAN, but not in the hybrids. \"HSE06, relaxed\" is no single point, but has each structure converged again in HSE06. At each charge DFT relaxed starting structures about the site. Where a first round of those gave a form of the wanted sort, with an even number of electrons, a learned potential proposed more. The lowest form of that sort was taken, which needn't be the lowest in the cell. Where hops were searched, it then settled, step by step, into any lower minimum that it reaches with its charge kept, either over less than 0.2 eV or, if that minimum is no hop away, by a way no higher than its lowest hop. The film wasn't annealed about it. At −1 it's the ion N³⁻ at the chosen O's site, or within 2.5 Å of it. At 0 that N has one hole, and at +1 it's bonded to a neighbouring O, wherever the two then lie. A lone N with two holes, or one that is bonded to several O, wasn't searched. A single hole counts as trapped if two atoms have at least 0.45 of its spin in r²SCAN, by Hirshfeld's moments. r²SCAN tends to spread a hole, and to distort the film too little about it. It may find none where a hybrid would, and the hybrids' single points may bind one too weakly. That, or a missed form, would make the correlation energy U too low. A formation energy has the Fermi level at the same method's conduction edge, counts N from ½N₂ and O from ½O₂ at rest, and has Kumagai and Oba's correction for a charge's images. A level (q/q′) is the Fermi level at which those charges' lowest forms tie. Unless they say otherwise, levels are counted from the same method's conduction edge in the perfect cell, with its atoms at rest, so a positive one is in the band. The valence edge is that cell's highest filled level, and a level under it means that the holes would rather be in the band. Two charges' forms may lie at different places, and what is calculated from both then includes the energy of that move. The edges are from a 2×2×2 mesh through Γ. Electrons that spread over more than a quarter of the atoms are the band's, and give no value. Atoms' charges and spins, lengths and harmonic wavenumbers are r²SCAN's, the last with all but the defect's own atoms held. A free energy adds the ideal gases, those atoms' modes and an O₂'s spin states, less the chosen O's three modes for each O of the film that those atoms include or replace, and no other change in the film's vibrations or edges. To see whether the glass itself had relaxed, each of r²SCAN's forms was undone and relaxed, which can miss a gain. A form one hop away wasn't, and may include one. It's the end of a hop that was recorded, and others may end lower. In, Ga and Zn count as bonded to O, F or N within 2.65, 2.35 and 2.5 Å, and to Cl within 0.35 more. Two anions are bonded within 2.1 Å, or 2.3 with Cl. A metal's count of O leaves out an added O₂. Its bond to O is broken or made if it passes that length by 0.15 Å on both sides. Coordinates are in Å from the middle of the defect's anions, or from the O that has most of a lone hole, as are a form's distances to the chosen site and to other forms. The film's change leaves out any atom that is added or taken out, with its bonds.", "film's_making": "The film is modelled by 8 cubic, periodic and stoichiometric cells of 168 atoms, with no surface and no hydrogen of their own. A learned potential cooled each from a melt, at 10 K/ps from 1,900 to 700 K, at no pressure. r²SCAN relaxed the cells to zero pressure, though a cube keeps a shear stress of about 1 GPa, and aged them: it put a vacancy (neutral, and +2) or a proton at each O, or a hydride beside each metal atom, relaxed, undid that and relaxed again, and kept any form that was over 0.04 eV lower with no O–O or metal–metal bond. A wider search can still find lower ones. A sputtered or ALD film isn't made so, and its structure may differ.", "known_errors": "At 30 sites of ten such defects in three compositions, r²SCAN's search was repeated with up to twice the starts and other random shakes. Of their 55 forms, 51 kept their energy within 0.05 eV. The other four differed by 0.3 to 0.5 eV (20 to 35% of r²SCAN's mean gap), two each way, so a search can miss a lower form. In cells four times as large, relaxed again in r²SCAN at the lower cutoff and with no new search, 55 formation energies moved by 0.13 eV, and 39 levels by 0.12 (root mean squares; both about 9% of that gap). Those of charged added O, of two holes and of two trapped electrons moved by up to 0.5. At the same structures, 16 r²SCAN levels differed in VASP by 0.04 eV, and 47 formation energies by 0.08 (root mean squares; 3 and 6% of that gap). From each method's conduction edge, 27 two-electron levels of added O, and of N, F or Cl in an O's place, lay on average 0.60 eV higher in r²SCAN than in the RPA with G₀W₀'s edge, and 0.42 higher in HSE06 (20 and 14% of G₀W₀'s gap). DD-PBE0's and HISS's differed from the RPA's by 2 and 4% of it (root mean squares).", "lab_check": "No energy or level of this defect in an amorphous film was compared with a measurement, so those and their trends with composition are unchecked. In crystals, the enthalpies of making Zn₃N₂, GaN and InN from their metals' oxides and N₂, with O₂ given off, were compared with measured ones, at 298 K and with r²SCAN's harmonic modes. HSE06's were 8% too low (0.39 eV for each N; a root mean square), which misses our bar of 0.2 eV, DD-PBE0's 8%, r²SCAN's 6% and HISS's 3%. HSE06's changes between metals were off by 22% of the measured changes, within our bar of 50%. In crystalline ZnO, the (0/−1) level's depth under the conduction edge was compared with a measured optical threshold. HSE06's was 45% too shallow (0.95 eV), which misses our bar of 0.3 eV, r²SCAN's 72%, DD-PBE0's 30% and HISS's 27%, though a threshold can overstate a level's depth. There HSE06 puts most of the neutral form's hole on N, as is observed. The level's change between oxides is unchecked. HSE06's gap of amorphous InGaZnO₄ is 21% under measured ones, and DD-PBE0's and HISS's are 8 to 9% over.", "cell": {"atoms": "In42 Ga14 Zn14 O98", "side_Å": 13.07, "film's_density_g/cm³": 6.27}, "site": "cell 5, site 126 (In3), an O that was chosen at random, apart from its cell's others", "that_O_in_the_perfect_film": {"its_metals_(and_how_many_O_each_has)": "In at 2.09 Å (6 O), In at 2.12 Å (6 O), In at 2.15 Å (6 O)", "Bader_charge_e": -1.29, "electron's_potential_energy_over_the_mean_at_O_eV": 0.65, "atoms_within_3.5_Å_of_it_xyz": "O 0.00 0.00 0.00; In 0.90 1.02 1.59; In -1.20 -1.58 -0.75; In -0.81 1.69 -1.05; Zn 1.65 -0.56 -1.90; O 1.25 1.36 -1.95; O -2.74 -0.53 0.20; O 0.57 2.84 0.18; O -1.25 1.05 2.44; O -1.83 0.27 -2.30; O 0.41 -2.10 -2.03; O 2.49 -1.69 -0.52; O 1.11 -0.73 2.88; O 2.85 1.41 0.66; Ga -2.75 0.16 1.86; Ga 1.26 -3.13 -0.47; Ga 2.32 2.43 -0.80; O -0.54 -3.41 0.08"}, "cell's_gap_eV": {"r²SCAN": 1.24, "HSE06": 2.33, "DD-PBE0": 3.11, "HISS": 3.23, "HSE06, relaxed": 2.39}, "calculated_static_permittivity_in_the_correction": 13.9, "charges": [{"charge": "+1", "starting_structures": "33, of which 1 shared their charge with a band, or had no bond to hold it", "it_is": "N bonded to an O", "bonds": ["O–N at 1.549 Å"], "its_anions": [{"atom": "O", "its_metals_(and_how_many_O_each_has)": "Zn at 1.98 Å (4 O), Ga at 2.06 Å (5 O), Zn at 2.28 Å (4 O)", "Bader_charge_e": -0.92}, {"atom": "N", "its_metals_(and_how_many_O_each_has)": "In at 2.12 Å (5 O), In at 2.19 Å (5 O), In at 2.26 Å (5 O)", "Bader_charge_e": -0.87}], "from_the_chosen_site_Å": 1.35, "film's_change": {"furthest_move": "O by 0.72 Å", "move_over_0.5_Å": "1 O and 2 Zn", "bonds_broken": "1 Ga–O", "bonds_made": "1 Zn–O"}, "atoms_within_3.5_Å_xyz": "O 0.50 0.26 -0.52; N -0.50 -0.26 0.52; Zn 1.20 -1.49 -1.10; In -1.93 1.22 0.00; Ga 1.51 1.89 0.23; In 0.12 0.49 2.49; O -0.23 2.35 1.08; In -1.86 -1.99 -0.03; Zn 0.00 1.42 -2.42; O 2.12 0.91 1.69; O -2.62 -0.28 -1.46; O -0.27 -2.78 -1.16; O 1.79 -2.43 0.49; O -1.26 2.63 -1.46; O -3.27 -0.73 0.98", "its_own_atoms'_wavenumbers_cm⁻¹": [720, 623, 539, 489, 341, 281], "highest_filled_Kohn–Sham_level,_where_it's_over_the_valence_edge_and_lies_at_the_defect,_from_the_conduction_edge_eV": {"HSE06": -2.13, "DD-PBE0": -2.92, "HISS": -3.01, "HSE06, relaxed": -2.08}, "formation_energy_eV": {"r²SCAN": 5.24, "HSE06": 5.29, "DD-PBE0": 5.66, "HISS": 5.95, "HSE06, relaxed": 5.31}, "of_which_the_images'_correction_in_r²SCAN_eV": 0.09, "to_add_for_a_free_energy_eV": {"against": "1 bar of N₂ and 0.2 bar of O₂", "100 °C": -0.04}}, {"charge": "0", "starting_structures": "7, of which 1 shared their charge with a band, or had no bond to hold it", "its_anions": [{"atom": "N", "its_metals_(and_how_many_O_each_has)": "In at 2.12 Å (5 O), In at 2.16 Å (5 O), In at 2.17 Å (5 O)", "Bader_charge_e": -1.11, "spin": 0.8}], "atoms_with_at_least_0.1_of_the_hole's_spin": [{"atom": "N", "its_metals_(and_how_many_O_each_has)": "In at 2.12 Å (5 O), In at 2.16 Å (5 O), In at 2.17 Å (5 O)", "Bader_charge_e": -1.11, "spin": 0.8, "is_the_defect's_own_atom": true}], "from_the_chosen_site_Å": 0.13, "film's_change": {"furthest_move": "Zn by 0.11 Å"}, "atoms_within_3.5_Å_xyz": "N 0.00 0.00 0.00; In 1.05 1.01 1.54; In -1.13 -1.61 -0.89; In -0.75 1.71 -1.11; O 1.33 1.30 -1.99; O -2.67 -0.57 0.12; Zn 1.79 -0.60 -2.07; O -1.19 1.03 2.36; O 0.69 2.89 0.08; O -1.77 0.28 -2.40; O 0.51 -2.11 -2.16; O 2.53 -1.66 -0.60; O 1.19 -0.75 2.83; Ga -2.70 0.15 1.77; O 2.96 1.44 0.57; Ga 1.35 -3.13 -0.58; O -0.47 -3.45 -0.08", "formation_energy_eV": {"r²SCAN": 4.53, "HSE06": 4.56, "DD-PBE0": 4.57, "HISS": 4.64, "HSE06, relaxed": 4.55}}, {"charge": "−1", "starting_structures": "25", "it_is": "a nitride ion", "its_anions": [{"atom": "N", "its_metals_(and_how_many_O_each_has)": "Ga at 2.00 Å (4 O), In at 2.13 Å (5 O), In at 2.15 Å (5 O), In at 2.15 Å (5 O)", "Bader_charge_e": -1.55}], "from_the_chosen_site_Å": 0.85, "film's_change": {"furthest_move": "O by 0.77 Å", "move_over_0.5_Å": "1 O", "bonds_made": "1 In–O and 1 Zn–O"}, "atoms_within_3.5_Å_xyz": "N 0.00 0.00 0.00; Ga -1.62 -0.08 1.18; In -0.13 1.59 -1.41; In -0.53 -1.72 -1.17; In 1.55 0.89 1.19; O -0.53 0.95 2.43; O -2.38 -1.28 -0.12; O -1.19 0.17 -2.71; O 1.31 2.77 -0.24; O 1.92 1.16 -2.26; O 1.92 -0.82 2.50; O -1.66 -1.37 2.53; O -1.84 2.74 -0.66; O 1.13 -2.18 -2.45; Zn 2.42 -0.70 -2.42", "its_own_atoms'_wavenumbers_cm⁻¹": [654, 559, 447], "highest_filled_Kohn–Sham_level,_where_it's_over_the_valence_edge_and_lies_at_the_defect,_from_the_conduction_edge_eV": {"r²SCAN": -0.79, "HSE06": -1.67, "DD-PBE0": -2.45, "HISS": -2.46, "HSE06, relaxed": -1.72}, "formation_energy_eV": {"r²SCAN": 4.69, "HSE06": 4.5, "DD-PBE0": 4.19, "HISS": 4.46, "HSE06, relaxed": 4.47}, "of_which_the_images'_correction_in_r²SCAN_eV": 0.11, "to_add_for_a_free_energy_eV": {"against": "1 bar of N₂ and 0.2 bar of O₂", "100 °C": -0.04}}], "between_the_charges'_forms_in_r²SCAN_Å": {"+1 and 0": 1.5, "+1 and −1": 2.1, "0 and −1": 0.7}, "levels_from_the_conduction_edge_eV": {"(+1/−1)": {"r²SCAN": -0.27, "HSE06": -0.39, "DD-PBE0": -0.73, "HISS": -0.74, "HSE06, relaxed": -0.42}, "(+1/0)": {"r²SCAN": -0.7, "HSE06": -0.73, "DD-PBE0": -1.09, "HISS": -1.31, "HSE06, relaxed": -0.75}, "(0/−1)": {"r²SCAN": 0.16, "HSE06": -0.06, "DD-PBE0": -0.37, "HISS": -0.18, "HSE06, relaxed": -0.09}}, "those_levels_over_the_valence_edge_eV": {"(+1/−1)": {"r²SCAN": 0.97, "HSE06": 1.93, "DD-PBE0": 2.38, "HISS": 2.49, "HSE06, relaxed": 1.97}, "(+1/0)": {"r²SCAN": 0.54, "HSE06": 1.59, "DD-PBE0": 2.02, "HISS": 1.92, "HSE06, relaxed": 1.64}, "(0/−1)": {"r²SCAN": 1.4, "HSE06": 2.27, "DD-PBE0": 2.74, "HISS": 3.05, "HSE06, relaxed": 2.3}}, "correlation_energy_U,_the_second_electron's_level_less_the_first's_eV": {"r²SCAN": 0.86, "HSE06": 0.68, "DD-PBE0": 0.72, "HISS": 1.13, "HSE06, relaxed": 0.66}, "stablest_of_these_charges_at_the_conduction_edge,_before_any_hop": {"r²SCAN": "0", "HSE06": "−1", "DD-PBE0": "−1", "HISS": "−1", "HSE06, relaxed": "−1"}, "those_methods_agree_on_it": false, "formation_energy_of_this_site's_bare_vacancy,_before_any_settling_elsewhere,_by_charge_eV": {"+2": {"r²SCAN": 2.48, "HSE06": 2.57, "DD-PBE0": 3.28, "HISS": 3.57, "HSE06, relaxed": 2.63}}, "energy_of_filling_it_from_½N₂,_with_electrons_at_the_conduction_edge_eV": {"from charge +2 to −1": {"r²SCAN": 2.22, "HSE06": 1.93, "DD-PBE0": 0.91, "HISS": 0.89, "HSE06, relaxed": 1.83}}, "note_on_the_runs": "A run of rough relaxations has up to four, with the time of all and the steps of the longest.", "run_times": ["rough r²SCAN relaxations of a search, in our DFT code, 26 runs (168 atoms): 61 to 1,076 s each on 4 vCPUs (AMD EPYC, Intel Xeon).", "relaxations with a learned potential, and not DFT, 2 runs (168 atoms): 6 s each on one shared H100.", "r²SCAN relaxation and single point, in our DFT code, 4 runs (168 atoms): 206 to 273 s each on 8 vCPUs (AMD EPYC).", "single points in HSE06, DD-PBE0, HISS, with the search for lower states, in our DFT code, 3 runs (168 atoms): 44 to 91 s each on one H100.", "HSE06 relaxation and single point, in our DFT code, 3 runs (168 atoms): 23 to 61 s each on one H100.", "r²SCAN force constants by finite differences, in our DFT code, 3 runs (168 atoms): 294 to 495 s each on 8 vCPUs (AMD EPYC, Intel Xeon).", "the molecule N₂ in each method, with its modes, in our DFT code (2 atoms): 130 s on 8 vCPUs (AMD EPYC).", "the molecule O₂ in each method, in our DFT code (2 atoms): 46 s on one H200.", "rough r²SCAN relaxations of a search, in our DFT code (168 atoms): 42 s on 8 vCPUs (AMD EPYC).", "single points in HSE06, DD-PBE0, HISS, with the search for lower states, in our DFT code (168 atoms): 41 s on one H200.", "HSE06 relaxation and single point, in our DFT code (168 atoms): 20 s on one H200.", "single points in r²SCAN, HSE06, DD-PBE0, HISS, with the search for lower states, in our DFT code (168 atoms): 120 s on one H200.", "single points in HSE06, with the search for lower states, in our DFT code (168 atoms): 38 s on one H200."]}